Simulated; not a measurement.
{"formula": "Sm2CoPdO6", "space_group": "P2_1/c", "property": "orbital make-up of the electronic states", "method": {"name": "r²SCAN+U (U = 2.3 eV on Co), with Löwdin's projections of the states", "program": "our DFT code", "known_error": "In our tests on eleven compounds of Cr to Ni, VASP's U, which acts on other orbitals than our DFT code's, gave the d states 1 to 9 points more of the valence edge, in one made the lowest empty state another band's, and moved the d states' centre up by up to 0.4 eV and the anion's p down by up to 0.6 in the five where those were compared, while another choice of orbitals often changes a share by 10 to 60% of itself."}, "notes": ["Our DFT code projects the states on free atoms' orbitals, made orthogonal by Löwdin's method, and our own script averages over energy, so counts and shares are approximate.", "A shell's centre is the mean energy of the middle 80% of its filled states, over all its element's atoms, and its marks are the means around their 10% and 90% points. Its count includes its share of the bonds, so a formally empty shell has one too.", "What a shell has below the lowest energy that is counted, as in the 2s bands of N, O and F, is left out, so its count can be short.", "Energies are from the valence-band top, and states are counted down to −12 eV. A shell may have gaps between its marks, so its centre is a mean and needn't be a level. Weight in a distant band can pull a mark far out, and the centre too.", "The U lowers the filled states of the shell that it acts on and raises the empty ones, so these figures depend on its size.", "The shares of the highest filled and the lowest empty state are means over any states that are degenerate with them. Those within 0.3 eV can differ, since a flatter band nearby can outweigh that state.", "The rest of the states lies in shells that aren't named, such as most elements' outer s, or in no orbital, as between the atoms. Most metals' empty p shells aren't projected on, so their neighbours' counts and shares take in part of that weight.", "The d shell of Sm is wide enough to take in part of the neighbours' states, so its weight in the filled states can be too high.", "The remaining notes are on the crystal's structure and ground state.", "Sm is calculated as trivalent, with its 4f electrons held in the core, so their moment and levels are left out. Its PAW file is pslibrary's, regenerated with an added f projector that was set by agreement with VASP.", "Sm's empty 4f level may really lie below the conduction band, and narrow the gap.", "In our tests on oxides, the gap in r²SCAN with a U missed measured ones by 0.5 eV on average, and was about as often too wide as too narrow.", "r²SCAN+U can choose the wrong magnetic order, or give one to a crystal that really has none."], "caution": "The crystal's structure or ground state is in some doubt; see the notes after the results.", "values": {"filled_shells": {"Sm 5d": {"electrons_per_atom": 1.2, "centre_eV": -3.51, "lower_mark_eV": -5.6, "upper_mark_eV": -1.4}, "Co 3d": {"electrons_per_atom": 7.1, "centre_eV": -2.89, "lower_mark_eV": -5.6, "upper_mark_eV": -0.4}, "Pd 4d": {"electrons_per_atom": 7.9, "centre_eV": -3.93, "lower_mark_eV": -6.1, "upper_mark_eV": -0.8}, "O 2p": {"electrons_per_atom": 4.9, "centre_eV": -2.99, "lower_mark_eV": -5.6, "upper_mark_eV": -0.9}}, "shares_within_0.3_eV_of_the_valence_band_top_percent": {"O 2p": 46, "Co 3d": 41, "Pd 4d": 8, "Sm 5d": 2, "the rest": 3}, "shares_within_0.3_eV_of_the_conduction_band_bottom_percent": {"Pd 4d": 41, "O 2p": 41, "Co 3d": 5, "Sm 5d": 4, "the rest": 10}, "shares_of_the_highest_filled_state_percent": {"O 2p": 48, "Co 3d": 42, "Pd 4d": 7, "Sm 5d": 1, "the rest": 2}, "shares_of_the_lowest_empty_state_percent": {"Pd 4d": 41, "O 2p": 40, "Sm 5d": 4, "Co 3d": 3, "the rest": 12}}, "structure": {"cell": {"a": 5.357, "b": 5.751, "c": 9.374, "beta": 124.85}, "sites": [["Sm", "4e", 0.229, 0.0712, 0.7501], ["Co", "2a", 0, 0, 0], ["Pd", "2d", 0.5, 0, 0.5], ["O", "4e", 0.1415, 0.1932, 0.4479], ["O", "4e", 0.2572, 0.702, 0.4454], ["O", "4e", 0.3559, 0.0348, 0.2504]], "relaxed_in": "r²SCAN+U (U = 2.3 eV on Co)", "starting_structure": "a calculated one from the Alexandria database"}, "ground_state": {"method": "r²SCAN+U", "program": "our DFT code", "energy_above_hull_meV_per_atom": 0, "magnetic_order_without_4f_moments": "antiferromagnetic"}, "notes_on_the_results": {"notes": ["The remaining notes are on the crystal's structure and ground state.", "The electrons with a U may settle in several states, and this is the lowest that a search found in this cell."]}, "run_times": {"this_property": ["Our DFT code, r²SCAN+U single point with density of states (40 atoms, 45 k-points, 490-point k-mesh for the density of states, spin-polarised): 3.2 min on 16 vCPUs (AMD EPYC)."]}}